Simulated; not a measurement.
{"material": "amorphous SiO₂/largely crystalline HfO₂ with an oxide layer of 75% La and 25% B", "family": "dipole layers between amorphous silica and largely crystalline hafnia", "design": {"dopant": "B", "codopant": "La", "share": 75}, "added_cations_1e14_per_cm2": {"B": 1.81, "La": 5.44}, "method": "Learned potentials made this structure. NEP89 quenched the two films, and PET-MAD relaxed them, and then, with every mass set to 25 u, melted the middle of the stack at 5000 K, held it at 3200 K for 4.5 ps, cooled it to 1400 K in 9 ps and then to 100 K, and relaxed it. r²SCAN at 500 eV (PAW, Γ point, dipole correction) then relaxed it for up to 12 steps, towards 0.12 eV/Å. Atoms tagged 0 stayed where the potentials put them, and those tagged 2 moved as one body. The undoped stacks' and crystalline oxides' values were calculated beforehand in the DFT code, with the same PAW files. A threshold shift is the vacuum step of a blank, which is the same stack with a layer of HfO₂, less this stack's.", "check_against_measurements": "This method missed its check: for six elements, differences between mean shifts were 0.32 V off, where 0.25 was allowed and predicting no change gives 0.44. That supports a large change's direction, and not its size. The other quantities are unchecked.", "limits": "There is no silicon channel, gate metal or fixed charge, and the layer was put at the interface by hand. The potentials have no explicit long-range electrostatics. PET-MAD's energies favour large dipoles more than r²SCAN's do, so it probably exaggerates differences between layers. The slab's free faces can set its gap. The melt's height is fixed by an assumed volume for each oxide, which the added thickness mostly repeats.", "note": "This is one small glass. Its step scatters from glass to glass by 0.6 to 1.2 V, depending on the layer, so only the mean of many is a prediction. A state's shares are as the DFT code divides it among the atoms, and another division would give other shares.", "zero_of_the_shifts": "The blank only adds HfO₂ to HfO₂, which should shift nothing, yet its vacuum step lies 0.26 ± 0.05 V from that of the stack with no layer, for an unknown cause. So the zero of these shifts is unsure by about that much, and those from the blank were mostly more negative than the measured ones.", "threshold_shift_of_all_cells_V": {"mean": -0.609, "standard_error": 0.068, "cells": 127, "mean_from_the_stack_with_no_layer": -0.345}, "r2SCAN": {"vacuum_step_hafnia_less_silica_eV": -0.639, "slab_gap_eV": 4.305, "highest_filled_state_shares": {"O": 0.95, "Si": 0.0, "Hf": 0.04, "La": 0.01, "B": 0.0}, "lowest_empty_state_shares": {"O": 0.44, "Si": 0.01, "Hf": 0.26, "La": 0.28, "B": 0.01}, "threshold_shift_V": -1.36, "largest_force_left_eV_per_angstrom": 0.984, "dopants": {"B": {"effective_coordination_number": 2.99, "oxygen_bond_angstrom": 1.384, "share_of_its_oxygens_on_Si": 0.0, "share_of_its_oxygens_on_Hf": 0.5}, "La": {"effective_coordination_number": 5.75, "oxygen_bond_angstrom": 2.442, "share_of_its_oxygens_on_Si": 0.26, "share_of_its_oxygens_on_Hf": 0.63}}, "Si_O_Si_bridges": 45, "oxygens_on_one_Si": 6, "O_O_bonds": 0}, "HSE06_on_that_structure": {"vacuum_step_hafnia_less_silica_eV": -0.721, "slab_gap_eV": 5.427}, "structure_from_the_learned_potentials": {"cell_angstrom": [10.5, 10.5, 29.0], "elements": "O O O O Si O O Si O O O Si O O Si O O Si O O O O O O O O O O Si O Si O Si O O Si O Si O O O O Si O Si O O Si O O Si Si Si O O Si O O O O O Si Si O Si Si O Si Si Si O O O O O O O O O O O Hf Hf O Hf Hf O O O O O O O O O O O O O Hf O Hf O Hf O O O Hf O O O O Hf O O O O O Hf O Hf O Hf Hf Hf Hf Hf Hf Hf Hf O O O Hf Hf O O Hf O O O Hf O Hf O La O O O O La B La O B O O O O La O O La La", "tags": "10111101010011110011001101001001100010001001010101010111000000010100100111211111222121211122212122222212121112221111221211211111212212222222111211111111111111111111", "positions_angstrom": [[1.076, 1.662, 10.031], [8.316, 8.392, 5.284], [4.191, 1.43, 9.954], [1.238, 10.302, 11.917], [1.239, 1.466, 11.711], [8.684, 4.378, 12.57], [6.318, 6.711, 5.106], [4.186, 2.196, 11.416], [1.421, 1.264, 5.36], [4.795, 6.626, 11.197], [6.534, 1.057, 5.785], [5.37, 5.598, 5.797], [4.685, 9.246, 10.189], [4.464, 4.991, 9.243], [9.024, 7.605, 10.644], [0.327, 2.085, 12.842], [9.181, 1.003, 5.426], [1.27, 0.757, 8.657], [4.557, 8.179, 14.276], [7.753, 2.262, 11.449], [0.269, 9.429, 5.56], [5.67, 9.144, 5.592], [8.155, 7.28, 11.917], [3.324, 7.357, 9.068], [2.613, 5.385, 7.401], [6.72, 4.714, 10.836], [7.86, 4.992, 7.962], [8.038, 2.604, 7.142], [5.135, 5.031, 10.699], [3.978, 0.631, 5.56], [2.709, 4.539, 6.016], [9.29, 6.324, 9.706], [3.916, 7.862, 10.489], [3.137, 3.019, 6.314], [5.168, 0.045, 7.858], [8.206, 8.943, 8.185], [1.383, 9.734, 9.331], [0.126, 0.5, 5.943], [1.202, 4.577, 5.424], [2.591, 0.856, 7.73], [2.777, 1.883, 12.096], [9.595, 8.329, 7.606], [6.825, 8.054, 5.867], [9.822, 4.624, 14.966], [2.78, 1.459, 6.229], [6.568, 0.47, 10.047], [8.992, 4.563, 5.622], [8.466, 4.19, 14.177], [10.44, 6.802, 5.632], [7.35, 10.351, 12.581], [10.389, 5.257, 6.105], [1.261, 9.107, 10.811], [3.793, 6.082, 8.241], [0.013, 8.154, 11.058], [9.13, 3.807, 9.953], [6.837, 0.949, 11.573], [3.939, 5.173, 5.129], [8.042, 10.459, 7.619], [7.034, 8.044, 7.496], [0.086, 0.824, 7.556], [4.993, 6.322, 7.198], [9.786, 8.22, 5.991], [7.77, 4.099, 6.612], [8.278, 8.782, 9.77], [9.235, 4.966, 8.831], [5.106, 0.159, 9.457], [6.305, 4.276, 5.954], [5.329, 0.082, 6.235], [8.071, 3.808, 11.197], [7.97, 1.132, 6.507], [10.423, 5.112, 7.739], [2.587, 8.242, 11.368], [4.534, 6.901, 20.051], [10.084, 1.75, 18.059], [5.762, 7.108, 23.84], [10.153, 7.115, 20.079], [4.638, 3.704, 20.393], [6.964, 0.527, 19.245], [4.443, 5.062, 18.143], [9.85, 5.248, 18.201], [8.524, 1.856, 22.078], [1.804, 8.853, 23.466], [4.391, 0.104, 22.367], [8.04, 8.753, 14.788], [9.638, 3.606, 22.367], [5.884, 5.292, 19.751], [5.803, 5.351, 21.884], [6.638, 3.417, 18.861], [1.351, 3.897, 16.393], [5.053, 8.692, 18.165], [8.204, 7.102, 23.892], [2.952, 0.104, 23.891], [3.275, 5.354, 22.079], [9.926, 3.632, 20.311], [0.511, 7.106, 23.838], [1.807, 3.488, 19.355], [5.762, 3.604, 23.842], [0.554, 8.852, 21.881], [2.952, 3.604, 23.894], [1.804, 5.354, 23.466], [8.203, 0.103, 23.891], [7.056, 8.853, 23.468], [9.788, 0.125, 20.228], [1.804, 1.852, 23.466], [1.779, 0.33, 19.534], [0.552, 5.354, 21.88], [7.863, 8.818, 18.515], [0.769, 9.047, 19.717], [2.387, 8.314, 18.937], [3.275, 1.855, 22.078], [8.526, 8.853, 22.077], [8.524, 5.355, 22.076], [8.502, 6.903, 18.625], [5.058, 1.156, 15.751], [2.686, 1.332, 15.857], [6.954, 5.829, 18.022], [8.203, 3.605, 23.894], [5.802, 1.846, 21.884], [0.277, 5.711, 16.382], [0.552, 1.845, 21.882], [2.924, 3.796, 17.66], [0.486, 10.135, 15.009], [7.055, 1.852, 23.468], [6.18, 8.973, 19.741], [3.759, 7.057, 18.097], [0.608, 5.164, 19.709], [0.555, 1.922, 19.756], [8.754, 0.214, 18.376], [4.389, 3.605, 22.37], [5.508, 1.987, 19.715], [2.952, 7.103, 23.892], [5.803, 8.852, 21.884], [8.668, 0.205, 16.379], [9.641, 0.105, 22.365], [7.055, 5.354, 23.469], [3.275, 8.854, 22.077], [0.512, 3.606, 23.836], [4.39, 7.106, 22.368], [5.762, 0.105, 23.84], [0.511, 0.104, 23.838], [4.377, 3.818, 11.47], [9.682, 8.853, 15.924], [8.161, 2.68, 14.725], [9.641, 7.104, 22.365], [1.943, 5.814, 18.021], [2.132, 8.94, 14.186], [4.058, 3.32, 15.931], [0.761, 7.416, 15.294], [10.319, 9.236, 17.946], [3.256, 8.349, 16.265], [0.264, 2.046, 15.281], [3.934, 1.93, 15.783], [6.812, 7.306, 13.631], [9.146, 7.022, 16.662], [4.297, 7.718, 15.543], [4.838, 6.646, 16.164], [7.222, 5.16, 14.591], [5.409, 1.511, 12.241], [4.683, 0.023, 20.212], [7.046, 0.491, 14.762], [4.024, 2.11, 18.332], [7.14, 7.033, 20.18], [3.403, 10.39, 17.876], [6.222, 4.259, 16.569]]}, "structure_after_r2SCAN": {"cell_angstrom": [10.5, 10.5, 29.0], "elements": "O O O O Si O O Si O O O Si O O Si O O Si O O O O O O O O O O Si O Si O Si O O Si O Si O O O O Si O Si O O Si O O Si Si Si O O Si O O O O O Si Si O Si Si O Si Si Si O O O O O O O O O O O Hf Hf O Hf Hf O O O O O O O O O O O O O Hf O Hf O Hf O O O Hf O O O O Hf O O O O O Hf O Hf O Hf Hf Hf Hf Hf Hf Hf Hf O O O Hf Hf O O Hf O O O Hf O Hf O La O O O O La B La O B O O O O La O O La La", "tags": "10111101010011110011001101001001100010001001010101010111000000010100100111211111222121211122212122222212121112221111221211211111212212222222111211111111111111111111", "positions_angstrom": [[1.041, 1.726, 9.963], [8.316, 8.392, 5.284], [4.088, 1.491, 9.912], [1.346, 10.383, 11.872], [1.14, 1.519, 11.618], [9.005, 4.595, 12.386], [6.318, 6.711, 5.106], [4.111, 2.295, 11.352], [1.421, 1.264, 5.36], [4.804, 6.687, 11.127], [6.534, 1.057, 5.785], [5.37, 5.598, 5.797], [4.698, 9.333, 10.154], [4.481, 4.995, 9.237], [9.058, 7.621, 10.621], [0.066, 2.089, 12.644], [9.181, 1.003, 5.426], [1.27, 0.757, 8.657], [5.323, 8.771, 13.796], [7.633, 2.465, 11.664], [0.269, 9.429, 5.56], [5.67, 9.144, 5.592], [8.2, 7.295, 11.884], [3.349, 7.389, 9.033], [2.613, 5.385, 7.401], [6.773, 4.82, 10.807], [7.86, 4.992, 7.962], [8.038, 2.604, 7.142], [5.188, 5.124, 10.688], [3.978, 0.631, 5.56], [2.709, 4.539, 6.016], [9.326, 6.328, 9.696], [3.956, 7.921, 10.447], [3.137, 3.019, 6.314], [5.168, 0.045, 7.858], [8.206, 8.943, 8.185], [1.399, 9.761, 9.336], [0.126, 0.5, 5.943], [1.202, 4.577, 5.424], [2.591, 0.856, 7.73], [2.669, 2.075, 12.074], [9.595, 8.329, 7.606], [6.825, 8.054, 5.867], [10.954, 5.601, 14.226], [2.78, 1.459, 6.229], [6.499, 0.689, 10.063], [8.992, 4.563, 5.622], [9.449, 5.026, 13.923], [10.44, 6.802, 5.632], [7.426, 10.486, 12.488], [10.389, 5.257, 6.105], [1.29, 9.134, 10.826], [3.793, 6.082, 8.241], [0.024, 8.216, 11.023], [9.094, 3.791, 9.93], [6.755, 1.086, 11.612], [3.939, 5.173, 5.129], [8.042, 10.459, 7.619], [7.034, 8.044, 7.496], [0.086, 0.824, 7.556], [4.993, 6.322, 7.198], [9.786, 8.22, 5.991], [7.77, 4.099, 6.612], [8.274, 8.788, 9.76], [9.235, 4.966, 8.831], [5.078, 0.254, 9.442], [6.305, 4.276, 5.954], [5.329, 0.082, 6.235], [8.12, 3.956, 11.226], [7.97, 1.132, 6.507], [10.423, 5.112, 7.739], [2.641, 8.319, 11.319], [5.776, 7.824, 19.618], [11.241, 2.599, 17.635], [6.964, 7.981, 23.398], [11.329, 7.95, 19.631], [5.806, 4.565, 19.947], [8.137, 1.344, 18.868], [5.659, 5.924, 17.742], [11.08, 6.138, 17.678], [9.727, 2.73, 21.635], [3.007, 9.726, 23.024], [5.593, 0.978, 21.924], [9.419, 9.743, 14.252], [10.84, 4.48, 21.924], [7.102, 6.135, 19.301], [7.005, 6.224, 21.442], [7.922, 4.231, 18.608], [2.475, 4.773, 15.903], [6.204, 9.588, 17.694], [9.406, 7.976, 23.45], [4.154, 0.977, 23.448], [4.478, 6.228, 21.636], [11.14, 4.516, 19.852], [1.713, 7.979, 23.396], [2.98, 4.312, 18.804], [6.964, 4.477, 23.399], [1.756, 9.726, 21.439], [4.154, 4.477, 23.452], [3.006, 6.227, 23.024], [9.405, 0.977, 23.448], [8.259, 9.726, 23.025], [10.971, 1.0, 19.796], [3.007, 2.725, 23.024], [2.934, 1.2, 19.032], [1.755, 6.228, 21.438], [8.954, 9.645, 18.003], [1.944, 9.89, 19.296], [3.554, 9.148, 18.57], [4.477, 2.729, 21.635], [9.729, 9.727, 21.635], [9.726, 6.228, 21.634], [9.668, 7.738, 18.14], [6.628, 2.348, 15.101], [4.197, 2.062, 15.257], [8.195, 6.562, 17.575], [9.405, 4.479, 23.451], [7.005, 2.719, 21.442], [1.38, 6.59, 15.778], [1.754, 2.718, 21.44], [4.131, 4.722, 17.149], [1.762, 11.09, 14.818], [8.257, 2.726, 23.026], [7.318, 9.793, 19.288], [4.93, 7.924, 17.701], [1.808, 6.041, 19.203], [1.738, 2.791, 19.33], [9.897, 0.997, 17.986], [5.592, 4.478, 21.928], [6.679, 2.825, 19.322], [4.154, 7.977, 23.449], [7.005, 9.725, 21.441], [9.893, 1.084, 16.003], [10.843, 0.978, 21.923], [8.257, 6.227, 23.026], [4.477, 9.727, 21.634], [1.714, 4.479, 23.394], [5.592, 7.979, 21.925], [6.965, 0.978, 23.397], [1.713, 0.978, 23.396], [4.445, 3.879, 11.458], [10.93, 9.707, 15.507], [9.412, 3.676, 14.854], [10.843, 7.978, 21.922], [3.169, 6.666, 17.534], [3.295, 10.028, 13.697], [5.222, 4.247, 15.445], [1.904, 8.321, 14.824], [11.429, 10.009, 17.579], [4.276, 9.273, 15.89], [1.331, 2.862, 15.169], [5.336, 2.845, 15.22], [7.73, 8.27, 13.856], [10.252, 7.862, 16.131], [5.166, 8.52, 15.137], [5.887, 7.579, 15.786], [8.322, 6.019, 14.518], [5.236, 1.45, 12.198], [5.834, 0.889, 19.77], [8.631, 1.496, 14.049], [5.351, 3.022, 17.784], [8.346, 7.887, 19.71], [4.577, 11.268, 17.427], [7.442, 4.689, 16.305]]}, "run_times": ["melt and quench of 2 cells with the learned potential PET-MAD, 64 runs (164 atoms): 2,073 to 5,187 s each on 4 vCPUs (AMD EPYC, Intel Xeon).", "r²SCAN relaxation, 127 runs (164 atoms): 141 to 1,256 s each on 16 vCPUs (AMD EPYC, Intel Xeon).", "HSE06 single point, 4 runs (164 atoms): 614 to 1,033 s each on 16 vCPUs (Intel Xeon)."]}